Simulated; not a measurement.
{"material": "amorphous Ta₀.₉Al₀.₁O₂.₀₆N₀.₂₃ on 4H-SiC", "family": "amorphous insulators on GaN and silicon carbide", "design": {"channel": "4H-SiC", "host": "Ta", "guest": "Al", "share": 0.1, "nitrogen": 0.1}, "what": "one cell of amorphous Ta₀.₉Al₀.₁O₂.₀₆N₀.₂₃", "formula": "Al3Ta28N7O64", "method": "Quenched from the melt with the learned potential PET-MAD, which also gave the vibrations, and relaxed with its cell in r²SCAN (our DFT code). The gap with vibrations is from one snapshot, so its difference from the gap at rest is noisy. A gap is at Γ. It passes over one filled level for every 20 anions, and up to as many empty ones that are spread over fewer than ten atoms. The optical permittivity is from r²SCAN in VASP.", "check_against_measurements": {"summary": "Barriers for holes were compared with 18 photoemission values from three groups, mostly of simple oxides on GaN. A change of insulator within one group's values was 0.63 eV off, against 1.03 eV for predicting no change, but among the metal oxides alone it was hardly better than predicting no change. Barriers for electrons failed the same check (1.6 eV off, no better than no change), and oxynitrides, the interface's own dipole and the other properties are unchecked.", "properties": {"barrier for holes": {"bar": "missed, with an error in a change of 0.63 eV, where 0.5 was allowed and predicting no change gives 1.03", "least_change_taken_as_resolved": "0.65 eV"}}, "failed": {"barrier for electrons": "an error in a change of 1.63 eV, against a bar of 0.50 and 1.60 for predicting no change"}}, "known_limit": "Against 12 measured cases on GaN and SiC, ten of this method's conduction edges were within about 0.8 eV, as often high as low. MgO's was about 3 eV too low, and that of an oxide of Al and Ti 1.5 eV too high. So a change in the barrier for electrons between insulators was no better than predicting none.", "caveats": ["By our own rule, a cell is partly crystallised if its cations' strongest Bragg peak is over half a perfect crystal's. Glassy ones have 0.15 to 0.4 of it, and some lie between.", "The hybrid's gaps of these glasses can miss those of real films by about 2 eV either way. Silica's is 9.9 eV against a measured 8.9 (Afanas'ev and Stesmans, 2000), and MgO's barriers on GaN are 2.3 eV for holes and 0.1 for electrons, against a measured 1.2 and 2.8 (Supardan and colleagues, 2019)."], "quench_ps": 14.1, "partly_crystallised": false, "density_g_cm3": 6.94, "optical_permittivity_zz": 4.241, "gap_ev": {"r2scan": 3.532, "hse06": 4.424, "dielectric_dependent_pbe0": 5.065, "dielectric_dependent_pbe0_with_vibrations": 4.605}, "cations": {"Al": {"anions_around": 4.0, "median_bond_angstrom": 1.752}, "Ta": {"anions_around": 5.429, "median_bond_angstrom": 1.956}}, "largest_force_left_ev_angstrom": 0.059, "structure_from_learned_potential": {"lattice_angstrom": [[11.461, 0.0, 0.0], [0.0, 11.461, 0.0], [0.0, 0.0, 11.461]], "sites_fractional": [["O", 0.9263, 0.1519, 0.4854], ["Ta", 0.9737, 0.8331, 0.4769], ["Ta", 0.4196, 0.2934, 0.7469], ["Ta", 0.8078, 0.6024, 0.1626], ["O", 0.6733, 0.9536, 0.2622], ["O", 0.8621, 0.7251, 0.4297], ["O", 0.072, 0.0808, 0.9529], ["Ta", 0.4975, 0.0361, 0.2913], ["Ta", 0.6476, 0.7099, 0.9015], ["O", 0.1069, 0.9691, 0.5504], ["O", 0.7394, 0.6249, 0.0134], ["O", 0.7301, 0.7942, 0.7934], ["Ta", 0.4026, 0.8897, 0.8057], ["Ta", 0.906, 0.3113, 0.4166], ["O", 0.1063, 0.813, 0.1112], ["O", 0.3245, 0.6161, 0.9416], ["O", 0.7346, 0.0466, 0.0198], ["O", 0.0663, 0.869, 0.7656], ["Ta", 0.1955, 0.6625, 0.4127], ["O", 0.67, 0.1585, 0.8372], ["Ta", 0.4635, 0.8654, 0.0699], ["Al", 0.2243, 0.1772, 0.2766], ["O", 0.0979, 0.5524, 0.341], ["O", 0.8902, 0.8941, 0.9259], ["N", 0.3231, 0.6315, 0.3143], ["O", 0.52, 0.0356, 0.1107], ["O", 0.2209, 0.3253, 0.2361], ["O", 0.3728, 0.4609, 0.7709], ["O", 0.4643, 0.6622, 0.635], ["Ta", 0.4756, 0.613, 0.2638], ["N", 0.9516, 0.528, 0.1471], ["O", 0.1428, 0.0542, 0.2197], ["Ta", 0.7622, 0.1455, 0.7103], ["N", 0.0889, 0.7304, 0.5593], ["O", 0.4549, 0.1566, 0.6626], ["O", 0.0642, 0.3538, 0.0659], ["O", 0.5259, 0.4527, 0.2375], ["Ta", 0.903, 0.8287, 0.7706], ["O", 0.2337, 0.5403, 0.5315], ["O", 0.6087, 0.251, 0.0915], ["N", 0.5396, 0.6997, 0.3935], ["O", 0.4877, 0.6991, 0.1249], ["Ta", 0.6767, 0.4053, 0.5679], ["O", 0.3608, 0.1153, 0.2776], ["O", 0.9084, 0.463, 0.8998], ["O", 0.8864, 0.0702, 0.7897], ["Ta", 0.1687, 0.4177, 0.6124], ["O", 0.5782, 0.5787, 0.8307], ["O", 0.6137, 0.3681, 0.4296], ["Al", 0.5249, 0.0412, 0.5919], ["O", 0.1957, 0.5697, 0.1257], ["N", 0.4845, 0.9068, 0.667], ["Ta", 0.1126, 0.4461, 0.2045], ["O", 0.7563, 0.417, 0.1346], ["O", 0.4952, 0.984, 0.4511], ["O", 0.1828, 0.1681, 0.4243], ["O", 0.8886, 0.8836, 0.6119], ["O", 0.0954, 0.4769, 0.7422], ["O", 0.7841, 0.2741, 0.3151], ["Ta", 0.9061, 0.3884, 0.0408], ["O", 0.8344, 0.4373, 0.4848], ["O", 0.6562, 0.8064, 0.5414], ["O", 0.5592, 0.3618, 0.6761], ["O", 0.4702, 0.0012, 0.9174], ["O", 0.0879, 0.1687, 0.6992], ["Ta", 0.5734, 0.1373, 0.9808], ["Ta", 0.2013, 0.6952, 0.0223], ["Ta", 0.1851, 0.8305, 0.6499], ["Ta", 0.9027, 0.0631, 0.9654], ["O", 0.3057, 0.8003, 0.5094], ["O", 0.7183, 0.5919, 0.3006], ["Ta", 0.1714, 0.1096, 0.8247], ["O", 0.1089, 0.8041, 0.3442], ["O", 0.9208, 0.9901, 0.1279], ["Ta", 0.6392, 0.3271, 0.2429], ["O", 0.0863, 0.6532, 0.922], ["Ta", 0.7012, 0.6784, 0.4562], ["O", 0.9482, 0.9451, 0.3537], ["O", 0.0028, 0.3448, 0.2964], ["Ta", 0.4745, 0.7871, 0.5355], ["O", 0.4306, 0.8874, 0.2296], ["O", 0.2716, 0.2255, 0.8493], ["Ta", 0.7577, 0.9134, 0.1372], ["N", 0.4895, 0.7705, 0.8922], ["O", 0.5772, 0.1829, 0.2973], ["O", 0.7857, 0.2916, 0.644], ["O", 0.922, 0.6703, 0.7621], ["O", 0.3098, 0.8418, 0.0137], ["O", 0.8765, 0.2247, 0.997], ["Ta", 0.0553, 0.9215, 0.2228], ["O", 0.4796, 0.2465, 0.8974], ["O", 0.2839, 0.3079, 0.6356], ["O", 0.8347, 0.7708, 0.1771], ["Ta", 0.0787, 0.1305, 0.536], ["Ta", 0.4121, 0.6183, 0.8], ["Al", 0.0042, 0.5618, 0.8301], ["N", 0.2955, 0.755, 0.753], ["O", 0.6781, 0.5695, 0.5769], ["O", 0.6433, 0.8374, 0.0401], ["O", 0.6767, 0.0653, 0.6041], ["O", 0.2608, 0.9888, 0.7603], ["O", 0.0551, 0.3304, 0.5316]]}, "structure_after_r2scan": {"lattice_angstrom": [[11.739, 0.103, 0.075], [0.103, 11.15, -0.002], [0.075, -0.002, 11.462]], "sites_fractional": [["O", 0.9252, 0.1514, 0.5017], ["Ta", 0.9728, 0.8349, 0.4817], ["Ta", 0.4173, 0.292, 0.7458], ["Ta", 0.8064, 0.6002, 0.1621], ["O", 0.6691, 0.9559, 0.26], ["O", 0.8638, 0.725, 0.4383], ["O", 0.0684, 0.0792, 0.9534], ["Ta", 0.4942, 0.0357, 0.2884], ["Ta", 0.6466, 0.7073, 0.9012], ["O", 0.1048, 0.9704, 0.56], ["O", 0.7376, 0.6225, 0.0124], ["O", 0.7333, 0.7927, 0.7971], ["Ta", 0.4032, 0.8939, 0.8006], ["Ta", 0.902, 0.3047, 0.4141], ["O", 0.1063, 0.814, 0.1123], ["O", 0.3281, 0.6136, 0.9427], ["O", 0.7355, 0.0495, 0.017], ["O", 0.0639, 0.8682, 0.7705], ["Ta", 0.2004, 0.6665, 0.4111], ["O", 0.6629, 0.1394, 0.8265], ["Ta", 0.4632, 0.8682, 0.0625], ["Al", 0.2219, 0.1739, 0.2796], ["O", 0.1037, 0.5554, 0.3407], ["O", 0.8906, 0.8846, 0.9366], ["N", 0.326, 0.6388, 0.3092], ["O", 0.5183, 0.0406, 0.1077], ["O", 0.2153, 0.3248, 0.2386], ["O", 0.3675, 0.4619, 0.7654], ["O", 0.4624, 0.6578, 0.6319], ["Ta", 0.4765, 0.618, 0.2605], ["N", 0.9524, 0.5314, 0.1461], ["O", 0.1386, 0.0562, 0.2185], ["Ta", 0.7611, 0.1348, 0.7042], ["N", 0.0909, 0.73, 0.5615], ["O", 0.4545, 0.1517, 0.6625], ["O", 0.064, 0.3478, 0.0667], ["O", 0.5301, 0.4547, 0.2364], ["Ta", 0.9028, 0.8312, 0.7765], ["O", 0.2391, 0.5396, 0.526], ["O", 0.6145, 0.2557, 0.0868], ["N", 0.5432, 0.6955, 0.3936], ["O", 0.4927, 0.6969, 0.1168], ["Ta", 0.6735, 0.4058, 0.5711], ["O", 0.3586, 0.116, 0.2773], ["O", 0.9189, 0.4613, 0.8975], ["O", 0.881, 0.0572, 0.7931], ["Ta", 0.172, 0.4172, 0.6088], ["O", 0.5768, 0.5744, 0.8295], ["O", 0.6208, 0.3719, 0.4285], ["Al", 0.5292, 0.0392, 0.5864], ["O", 0.1949, 0.5681, 0.1236], ["N", 0.4853, 0.9043, 0.6627], ["Ta", 0.1089, 0.4477, 0.2057], ["O", 0.7632, 0.4158, 0.1363], ["O", 0.491, 0.9837, 0.448], ["O", 0.1789, 0.1613, 0.426], ["O", 0.8886, 0.8889, 0.6163], ["O", 0.1033, 0.4789, 0.7402], ["O", 0.7844, 0.2651, 0.3149], ["Ta", 0.9125, 0.3872, 0.0393], ["O", 0.8328, 0.4294, 0.49], ["O", 0.6497, 0.8137, 0.5336], ["O", 0.5494, 0.3629, 0.6683], ["O", 0.4663, 0.0042, 0.9172], ["O", 0.0881, 0.175, 0.7088], ["Ta", 0.5759, 0.1402, 0.9778], ["Ta", 0.2037, 0.6954, 0.0202], ["Ta", 0.1813, 0.8295, 0.6546], ["Ta", 0.905, 0.06, 0.9659], ["O", 0.303, 0.8006, 0.5106], ["O", 0.7256, 0.5907, 0.3043], ["Ta", 0.173, 0.1149, 0.8312], ["O", 0.1071, 0.8073, 0.3473], ["O", 0.9159, 0.993, 0.1316], ["Ta", 0.643, 0.3275, 0.2424], ["O", 0.0925, 0.6538, 0.9198], ["Ta", 0.7037, 0.6812, 0.4571], ["O", 0.9476, 0.9492, 0.3586], ["O", 0.9998, 0.3446, 0.2975], ["Ta", 0.4684, 0.7838, 0.5302], ["O", 0.4363, 0.8841, 0.2272], ["O", 0.2754, 0.2284, 0.855], ["Ta", 0.753, 0.9159, 0.1341], ["N", 0.4902, 0.7734, 0.8893], ["O", 0.5736, 0.186, 0.2937], ["O", 0.7747, 0.2932, 0.6604], ["O", 0.9258, 0.6695, 0.7616], ["O", 0.3108, 0.8439, 0.018], ["O", 0.8739, 0.2252, 0.9924], ["Ta", 0.0503, 0.9239, 0.2235], ["O", 0.4837, 0.2521, 0.8947], ["O", 0.2823, 0.3011, 0.6348], ["O", 0.8315, 0.772, 0.1763], ["Ta", 0.0784, 0.1377, 0.5439], ["Ta", 0.4147, 0.6182, 0.801], ["Al", 0.0116, 0.5624, 0.8297], ["N", 0.2975, 0.7578, 0.7561], ["O", 0.6815, 0.5738, 0.5821], ["O", 0.6411, 0.8399, 0.0371], ["O", 0.676, 0.0681, 0.5904], ["O", 0.259, 0.9919, 0.7604], ["O", 0.0577, 0.3319, 0.5312]]}, "run_times": ["r²SCAN and HSE06 on the channel's crystal in our DFT code (8 atoms): 8 s on 16 vCPUs (Intel Xeon).", "melt, quench and vibrations of the glass with PET-MAD, 6 runs (102 atoms): 1,990 to 2,367 s each on 4 vCPUs (AMD EPYC).", "r²SCAN relaxation of the glass in our DFT code, 6 runs (102 atoms): 331 to 698 s each on 16 vCPUs (Intel Xeon).", "levels of the glass in our DFT code, once with HSE06 and twice with dielectric-dependent PBE0, 6 runs (102 atoms): 320 to 874 s each on 16 vCPUs (Intel Xeon).", "melt and quench of the insulator on the channel with PET-MAD, 10 runs (278 atoms): 558 to 1,229 s each on 16 vCPUs (AMD EPYC, Intel Xeon).", "r²SCAN relaxation of the stack in our DFT code, 10 runs (374 atoms): 232 to 810 s each on 16 vCPUs (Intel Xeon)."]}